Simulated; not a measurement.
{"formula": "Mo2Ni3Pt4", "space_group": "C2/m", "property": "electric field gradients and quadrupole couplings", "method": {"name": "r²SCAN", "program": "our DFT code", "known_error": "These runs use's own PAW data, which differ from the ground state's."}, "notes": ["The gradients are for atoms at rest. Vzz is the tensor's principal value of largest size. A coupling is the size of eQVzz/h, for the isotope's tabulated quadrupole moment Q (Stone, IAEA, INDC(NDS)-0833, 2021). A site's number counts its element's sites in the structure's order.", "Spin–orbit coupling is left out, which can move the gradients at and beside Pt. In our tests it moved some heavy elements' by next to nothing, and Bi's in Bi₂Se₃ by over half."], "caution": "Some of these results are doubtful; see the notes after them.", "values": {"sites": {"Mo": {"Vzz_1e21_V_per_m2": 3.22, "asymmetry": 0.9, "isotope": "95Mo", "quadrupole_coupling_size_MHz": 1.71, "highest_NQR_line_MHz": 0.46}, "Ni1": {"Vzz_1e21_V_per_m2": -3.27, "asymmetry": 0.24, "isotope": "61Ni", "quadrupole_coupling_size_MHz": 12.8, "highest_NQR_line_MHz": 6.47}, "Ni2": {"Vzz_1e21_V_per_m2": -3.31, "asymmetry": 0.24, "isotope": "61Ni", "quadrupole_coupling_size_MHz": 13.0, "highest_NQR_line_MHz": 6.54}, "Pt1": {"Vzz_1e21_V_per_m2": -5.04, "asymmetry": 0.77, "Vzz_axis": "at 30° to its shortest bond (to Ni)"}, "Pt2": {"Vzz_1e21_V_per_m2": -2.31, "asymmetry": 0.68, "Vzz_axis": "at 47° to its shortest bond (to Pt)"}}}, "structure": {"cell": {"a": 8.618, "b": 3.786, "c": 7.99, "beta": 109.41}, "sites": [["Mo", "4i", 0.3258, 0, 0.765], ["Ni", "2a", 0, 0, 0], ["Ni", "4i", 0.3272, 0, 0.445], ["Pt", "4i", 0.0103, 0, 0.3358], ["Pt", "4i", 0.3361, 0, 0.1102]], "relaxed_in": "r²SCAN", "starting_structure": "a calculated one from the Alexandria database"}, "ground_state": {"method": "r²SCAN", "program": "our DFT code", "energy_above_hull_meV_per_atom": 14, "magnetic_order": "none"}, "notes_on_the_results": {"notes": ["By Löwdin's projections in our DFT code, Pt1's d orbitals hold 8.89 electrons, and dxy + dx²−y² − (dxz + dyz)/2 − dz² is −0.02, with z along the axis of Vzz; Pt2's d orbitals hold 8.88 electrons, and dxy + dx²−y² − (dxz + dyz)/2 − dz² is 0.00, with z along the axis of Vzz. These counts move charge from anions to cations, so they compare only between sites with like neighbours, and to about 0.03 electron. A positive imbalance makes Vzz more positive, but uneven p orbitals, which aren't counted, often outweigh it.", "The gradient at Pt1 and Pt2 is what is left of large parts that cancel.", "The gradient at Ni1 and Ni2 is less sure than the known error says. In our repeats of gradients over 0.3 × 10²¹ V/m² that passed our other checks, our DFT code's and VASP's sizes differed by over a quarter at 17 of 48 sites of Ni, against 4% of the sites of most other elements.", "At Mo, Ni1 and Ni2, a coarser mesh of k-points may change the gradient by up to a quarter, or by 0.04 × 10²¹ V/m² where it is small.", "We haven't compared a gradient at Pt1 and Pt2 with measurement, so the known error doesn't cover it.", "Where the asymmetry is near 1, Vzz's sign and axis say little."]}, "run_times": {"this_property": ["Our DFT code, r²SCAN single point with electric field gradients (9 atoms, 3,375 k-points): 86 s on 16 vCPUs (Intel Xeon).", "Our DFT code, r²SCAN single point with electric field gradients on a coarser k-mesh as a check (9 atoms, 1,701 k-points): 2.6 min on 4 vCPUs (Intel Xeon).", "Our DFT code, r²SCAN single point (9 atoms, 675 k-points): 23 s on 16 vCPUs (AMD EPYC).", "Together these used 40 vCPU-minutes."]}}